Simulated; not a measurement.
{"formula": "SrPdAlGe2", "space_group": "I-4m2", "property": "relaxed structure and formation energy", "method": {"name": "r²SCAN", "program": "dft", "known_error": "On alloys and other crystals with few anions or none in our tests, it missed measured formation enthalpies by 0.05 eV per atom and volumes by 1.5% on average. Its competing phases and elements may have used any of our builds. Put on one zero, their energies agreed within 0.13 meV per atom in nine of ten, but about one magnetic run in fifty ended in another state."}, "notes": ["A learned potential took the relaxation's first steps, and DFT finished it. No distortion of lower symmetry was looked for, except any that an order of spins or orbitals brings, so the crystal may be unstable against one.", "The hull is built from a list of measured and predicted phases of these elements, in the same method. Most of those were relaxed by a learned potential and then loosely by DFT, which in a few left the potential's cell as it was.", "In our tests the cohesive energies of 22 transition metals missed by 0.4 eV per atom on average, and a compound carries its elements' errors in proportion.", "The states at the Fermi level are averaged over about 0.1 eV.", "The formation energy is relative to fcc Sr (ferromagnetic in r²SCAN, unlike the real metal; the moments lower that metal by about 8 meV per Sr atom), fcc Pd (ferromagnetic in r²SCAN, unlike the real metal; the moments lower that metal by about 10 meV per Pd atom), fcc Al and diamond Ge.", "Our list of phases has no other structure of this formula, so none was compared."], "values": {"formation_energy_eV_per_atom": -0.625, "energy_above_hull_meV_per_atom": 89, "cohesive_energy_eV_per_atom": 4.07, "band_gap_eV": 0.0, "states_at_fermi_level_per_eV_per_atom": 0.23, "unenhanced_sommerfeld_coefficient_mJ_per_K2_per_mol_of_atoms": 0.54, "density_g_per_cm3": 6.12, "volume_Å3_per_atom": 19.89, "magnetic_order": "none", "dimensions_of_bonding": 3, "is_polar": false, "nearest_neighbours_Å": {"Al–Ge": 2.58, "Pd–Ge": 2.58, "Sr–Ge": 3.27}, "neighbours": {"Sr": "8 Ge at 3.27 Å, 4 Pd at 3.47 Å and 4 Al at 3.47 Å", "Pd": "4 Ge at 2.58 Å, 4 Al at 3.01 Å and 4 Sr at 3.47 Å", "Al": "4 Ge at 2.58 Å, 4 Pd at 3.01 Å and 4 Sr at 3.47 Å", "Ge": "2 Pd at 2.58 Å, 2 Al at 2.58 Å, 1 Ge at 2.58 Å and 4 Sr at 3.27 Å"}, "lowest_mixture_of_other_formulas": [{"formula": "SrGe2", "space_group": "P-3m1", "share_of_atoms": 0.6, "formation_energy_eV_per_atom": -0.572, "structure_is_from": "the Materials Project"}, {"formula": "PdAl", "space_group": "P2_13", "share_of_atoms": 0.4, "formation_energy_eV_per_atom": -0.926, "structure_is_from": "the Materials Project"}], "energy_above_that_mixture_meV_per_atom": 89}, "structure": {"cell": {"a": 4.255, "c": 10.987}, "sites": [["Sr", "2a", 0, 0, 0], ["Pd", "2c", 0, 0.5, 0.25], ["Al", "2d", 0, 0.5, 0.75], ["Ge", "4e", 0, 0, 0.3824]], "relaxed_in": "r²SCAN", "before_relaxation": {"source": "a calculated one from the Alexandria database", "space_group": "I-4m2", "cell": {"a": 4.294, "c": 11.034}, "sites": [["Sr", "2a", 0, 0, 0], ["Pd", "2c", 0, 0.5, 0.25], ["Al", "2d", 0, 0.5, 0.75], ["Ge", "4e", 0, 0, 0.3824]]}}, "notes_on_the_results": {"notes": ["No moments survive from a start with parallel spins."]}, "run_times": {"relaxation_and_ground_state": ["The learned potential PET-MAD, first guess at the structure, which DFT may not use (5 atoms): 9 s on 4 vCPUs (Intel Xeon).", "r²SCAN single point, 4 runs (5 atoms): from 9 s (400 k-points, light settings) to 17 s (864 k-points) on 4 vCPUs (Intel Xeon), summing to 51 s.", "r²SCAN relaxation (5 atoms, 400 k-points, 4 steps): 15 s on 4 vCPUs (Intel Xeon).", "r²SCAN single point with band energies (5 atoms, 512 k-points, bands at 187 k-points): 27 s on 4 vCPUs (Intel Xeon).", "Together these used 6.8 vCPU-minutes."]}}